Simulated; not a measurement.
{"material": "amorphous SiO₂/largely crystalline HfO₂ with an oxide layer of Po, at 10.9×10¹⁴ cations/cm²", "family": "thinner and thicker dipole layers between amorphous silica and largely crystalline hafnia", "design": {"dopant": "Po", "codopant": null, "share": 50, "cations": 12}, "added_cations_1e14_per_cm2": {"Po": 10.88}, "method": "Learned potentials made this structure. NEP89 quenched the two films, and PET-MAD relaxed them, and then, with every mass set to 25 u, melted the middle of the stack at 5000 K, held it at 3200 K for 4.5 ps, cooled it to 1400 K in 9 ps and then to 100 K, and relaxed it. r²SCAN at 500 eV (PAW, Γ point, dipole correction) then relaxed it for up to 12 steps, towards 0.12 eV/Å. Atoms tagged 0 stayed where the potentials put them, and those tagged 2 moved as one body. The undoped stacks' and crystalline oxides' values were calculated beforehand in the DFT code, with the same PAW files. A threshold shift is the vacuum step of a blank, which is the same stack with a layer of HfO₂, less this stack's. The blank's layer has as many cations as this one. What HSE06 adds to the blank is taken from a blank with eight. No cell was tested for whether bonds still join the silica to the hafnia.", "check_against_measurements": "At this dose the method failed its check. With La, Al and Y, mean shifts from the blank were 0.37 V off, where predicting no shift gives 0.29, though the three came out in the measured order. From the stack with no layer, which wasn't the check's zero, they were 0.20 V off. The measured values were interpolated or scaled from other doses, and the other elements and quantities are unchecked at this one. No measured shift was compared for Po.", "limits": "There is no silicon channel, gate metal or fixed charge, and the layer was put at the interface by hand. The potentials have no explicit long-range electrostatics. PET-MAD's energies favour large dipoles more than r²SCAN's do, so it probably exaggerates differences between layers. The slab's free faces can set its gap. The melt's height is fixed by an assumed volume for each oxide, which the added thickness mostly repeats.", "note": "This is one small glass. Its step scatters from glass to glass by 0.6 to 1.2 V, depending on the layer, so only the mean of many is a prediction. A state's shares are as the DFT code divides it among the atoms, and another division would give other shares.", "zero_of_the_shifts": "The blank only adds HfO₂ to HfO₂, which should shift nothing, yet its vacuum step lies 0.41 ± 0.05 V from that of the stack with no layer, for an unknown cause. So the zero of these shifts is unsure by about that much, and those from the blank were mostly more negative than the measured ones.", "threshold_shift_of_all_cells_V": {"mean": -0.994, "standard_error": 0.062, "cells": 125, "mean_from_the_stack_with_no_layer": -0.578}, "r2SCAN": {"vacuum_step_hafnia_less_silica_eV": -0.42, "slab_gap_eV": 3.247, "highest_filled_state_shares": {"O": 0.88, "Si": 0.01, "Hf": 0.01, "Po": 0.1}, "lowest_empty_state_shares": {"O": 0.47, "Si": 0.01, "Hf": 0.02, "Po": 0.5}, "threshold_shift_V": -1.571, "largest_force_left_eV_per_angstrom": 0.08, "dopants": {"Po": {"effective_coordination_number": 4.15, "oxygen_bond_angstrom": 2.127, "share_of_its_oxygens_on_Si": 0.38, "share_of_its_oxygens_on_Hf": 0.35}}, "Si_O_Si_bridges": 40, "oxygens_on_one_Si": 16, "O_O_bonds": 0}, "structure_from_the_learned_potentials": {"cell_angstrom": [10.5, 10.5, 32.0], "elements": "O O Si O Si Si Si O O O O Si O O O O O O O Si O Si O Si O Si Si O O Si O Si O O O O O Si O O Si O Si Si O O Si O O O O Si Si O O O Si O Si O O O O O O O O Si O Si Si O Hf O O Hf O Hf O O Hf O Hf O O O O O Hf Hf O O Hf O O O O Hf O O Hf O O O O O O O Hf Hf O O O O Hf O Hf O Hf Hf O O Hf Hf Hf O O Hf O O Hf O Hf O O O O Hf O Hf O O O O O O O Po O O Po Po O Po O Po O O O O O Po O O O Po O O O O Po Po O Po Po Po O O O O", "tags": "011100011011011010010101011011011011110001000101111110110001100010011101221111111222212112211211212112111122122121222221122211212222211122112121111111111111111111111111111111111111", "positions_angstrom": [[1.367, 3.552, 9.282], [2.383, 4.08, 11.817], [6.791, 4.991, 9.794], [4.374, 5.564, 12.559], [2.68, 0.043, 7.487], [1.785, 3.06, 7.785], [7.221, 2.867, 6.17], [2.773, 4.344, 17.413], [7.602, 1.331, 10.842], [1.906, 1.447, 7.718], [6.158, 9.839, 11.542], [4.971, 8.911, 12.089], [5.672, 4.278, 8.874], [4.87, 5.034, 19.328], [6.147, 6.111, 10.772], [3.459, 10.0, 8.833], [3.9, 3.503, 13.995], [0.466, 3.497, 6.86], [2.461, 7.602, 8.812], [9.108, 2.526, 17.952], [6.526, 1.433, 5.769], [3.173, 4.654, 13.127], [8.234, 2.994, 7.522], [7.505, 10.241, 10.748], [9.153, 5.465, 6.793], [5.863, 6.141, 12.395], [7.3, 2.621, 11.754], [6.089, 9.77, 7.003], [1.883, 8.086, 18.681], [3.405, 0.257, 14.119], [8.081, 5.749, 9.111], [10.428, 9.055, 11.096], [8.008, 0.828, 14.623], [5.876, 3.805, 6.383], [2.446, 1.211, 13.215], [0.037, 7.525, 11.602], [7.453, 3.877, 10.75], [1.141, 3.58, 10.897], [10.291, 7.312, 8.106], [7.688, 7.738, 7.581], [4.943, 3.433, 7.694], [7.523, 9.45, 16.423], [8.811, 6.591, 7.913], [9.366, 3.856, 6.64], [3.839, 0.305, 6.339], [3.921, 8.406, 10.956], [5.399, 0.698, 6.735], [0.784, 2.056, 11.35], [8.493, 2.78, 12.824], [5.709, 7.697, 12.852], [2.242, 5.462, 14.18], [6.728, 8.086, 19.739], [9.054, 1.96, 14.108], [5.242, 8.067, 8.793], [10.388, 4.574, 11.087], [0.781, 7.67, 15.658], [3.756, 8.474, 9.364], [8.5, 3.417, 5.251], [6.584, 8.789, 8.17], [6.387, 2.966, 15.097], [3.204, 1.481, 21.063], [1.533, 9.385, 7.19], [3.312, 3.668, 7.483], [7.314, 9.8, 9.219], [5.855, 2.564, 12.481], [0.505, 9.265, 9.583], [5.182, 1.82, 7.926], [1.0, 0.988, 12.539], [9.881, 5.68, 13.806], [5.259, 2.637, 14.012], [1.046, 8.33, 8.369], [0.906, 9.965, 12.008], [8.414, 9.66, 25.215], [4.916, 0.596, 26.742], [3.234, 6.667, 20.886], [1.529, 0.177, 21.184], [1.329, 9.412, 23.012], [1.399, 5.382, 21.412], [6.402, 1.49, 20.918], [4.977, 9.455, 23.073], [10.222, 2.715, 22.63], [10.161, 5.528, 24.933], [1.409, 4.409, 25.219], [3.164, 0.272, 24.93], [3.162, 5.52, 24.924], [10.334, 1.314, 21.041], [10.164, 0.277, 24.922], [3.077, 1.612, 17.079], [8.484, 5.331, 21.339], [6.664, 6.996, 26.315], [1.412, 0.594, 26.743], [4.917, 4.164, 23.095], [4.812, 0.231, 21.359], [1.409, 3.036, 26.693], [4.903, 1.632, 22.9], [8.229, 8.479, 19.396], [4.908, 3.038, 26.697], [4.869, 5.394, 21.4], [3.161, 2.994, 24.737], [5.036, 9.774, 16.487], [6.606, 2.802, 22.606], [8.411, 5.848, 26.749], [1.713, 0.382, 19.17], [1.452, 1.607, 22.822], [1.448, 6.89, 22.79], [8.364, 1.656, 22.465], [10.162, 8.251, 24.736], [6.662, 8.249, 24.732], [6.683, 8.101, 22.645], [10.163, 6.998, 26.321], [4.913, 5.846, 26.738], [4.928, 6.908, 22.814], [10.164, 3.001, 24.735], [8.242, 5.493, 19.375], [3.164, 6.993, 26.312], [3.163, 8.245, 24.728], [10.164, 1.744, 26.317], [6.664, 0.277, 24.925], [6.664, 1.742, 26.32], [3.143, 2.757, 22.67], [3.139, 4.176, 21.233], [8.414, 0.594, 26.743], [1.413, 9.659, 25.214], [3.163, 1.743, 26.321], [10.133, 8.098, 22.576], [10.206, 9.355, 17.633], [8.412, 8.29, 26.688], [3.165, 8.016, 22.576], [4.912, 8.288, 26.686], [8.415, 3.036, 26.691], [4.912, 4.405, 25.218], [6.664, 5.524, 24.927], [8.413, 4.411, 25.22], [3.657, 7.269, 16.266], [4.026, 9.596, 13.171], [5.749, 2.784, 18.008], [1.415, 8.288, 26.687], [4.914, 9.659, 25.214], [6.54, 6.85, 20.826], [6.721, 4.635, 18.452], [1.415, 5.847, 26.744], [10.141, 6.646, 21.082], [6.658, 2.998, 24.74], [1.351, 5.529, 19.351], [9.596, 3.078, 15.137], [1.411, 4.127, 23.128], [8.875, 9.548, 11.28], [2.476, 7.624, 14.668], [8.321, 6.839, 22.745], [6.269, 9.252, 20.832], [3.036, 6.296, 18.561], [10.284, 7.758, 19.055], [8.563, 7.241, 15.997], [1.207, 3.62, 16.241], [8.226, 3.732, 17.311], [8.384, 0.711, 20.59], [8.394, 4.066, 23.109], [10.361, 1.109, 13.668], [2.526, 9.946, 15.201], [8.42, 9.34, 22.99], [5.716, 7.928, 18.477], [3.876, 2.558, 18.735], [0.214, 2.716, 17.813], [0.072, 9.08, 20.705], [4.488, 0.458, 19.05], [5.986, 7.946, 16.4], [6.638, 4.244, 21.17], [10.469, 5.212, 16.475], [6.529, 5.746, 16.885], [3.214, 9.401, 21.151], [9.555, 9.009, 15.781], [8.602, 5.112, 15.518], [8.587, 1.148, 17.269], [9.172, 5.928, 12.002], [2.978, 10.095, 17.787], [6.696, 1.021, 16.311], [4.707, 1.157, 14.5], [7.105, 5.525, 13.189], [8.541, 2.468, 19.492], [10.205, 4.146, 21.234]]}, "structure_after_r2SCAN": {"cell_angstrom": [10.5, 10.5, 32.0], "elements": "O O Si O Si Si Si O O O O Si O O O O O O O Si O Si O Si O Si Si O O Si O Si O O O O O Si O O Si O Si Si O O Si O O O O Si Si O O O Si O Si O O O O O O O O Si O Si Si O Hf O O Hf O Hf O O Hf O Hf O O O O O Hf Hf O O Hf O O O O Hf O O Hf O O O O O O O Hf Hf O O O O Hf O Hf O Hf Hf O O Hf Hf Hf O O Hf O O Hf O Hf O O O O Hf O Hf O O O O O O O Po O O Po Po O Po O Po O O O O O Po O O O Po O O O O Po Po O Po Po Po O O O O", "tags": "011100011011011010010101011011011011110001000101111110110001100010011101221111111222212112211211212112111122122121222221122211212222211122112121111111111111111111111111111111111111", "positions_angstrom": [[1.367, 3.552, 9.282], [2.387, 4.082, 11.81], [6.803, 4.978, 9.79], [4.369, 5.592, 12.538], [2.68, 0.043, 7.487], [1.785, 3.06, 7.785], [7.221, 2.867, 6.17], [2.7, 4.379, 17.495], [7.644, 1.323, 10.86], [1.906, 1.447, 7.718], [6.147, 9.868, 11.536], [4.991, 8.908, 12.09], [5.672, 4.278, 8.874], [4.832, 5.108, 19.359], [6.162, 6.1, 10.759], [3.459, 10.0, 8.833], [3.907, 3.518, 13.968], [0.466, 3.497, 6.86], [2.461, 7.602, 8.812], [9.052, 2.555, 18.043], [6.526, 1.433, 5.769], [3.172, 4.676, 13.114], [8.234, 2.994, 7.522], [7.506, 10.237, 10.747], [9.153, 5.465, 6.793], [5.871, 6.127, 12.378], [7.324, 2.616, 11.764], [6.089, 9.77, 7.003], [1.89, 8.15, 18.701], [3.423, 0.24, 14.12], [8.081, 5.749, 9.111], [10.412, 9.029, 11.094], [8.042, 0.859, 14.657], [5.876, 3.805, 6.383], [2.487, 1.158, 13.158], [0.003, 7.498, 11.59], [7.46, 3.863, 10.744], [1.144, 3.563, 10.9], [10.291, 7.312, 8.106], [7.688, 7.738, 7.581], [4.943, 3.433, 7.694], [7.503, 9.495, 16.424], [8.811, 6.591, 7.913], [9.366, 3.856, 6.64], [3.839, 0.305, 6.339], [3.92, 8.426, 10.961], [5.399, 0.698, 6.735], [0.816, 2.028, 11.332], [8.508, 2.8, 12.836], [5.765, 7.693, 12.809], [2.252, 5.506, 14.148], [6.689, 8.147, 19.774], [9.075, 1.998, 14.134], [5.242, 8.067, 8.793], [10.38, 4.529, 11.128], [0.772, 7.678, 15.638], [3.756, 8.474, 9.364], [8.5, 3.417, 5.251], [6.584, 8.789, 8.17], [6.379, 2.99, 15.094], [3.186, 1.568, 21.086], [1.533, 9.385, 7.19], [3.312, 3.668, 7.483], [7.314, 9.8, 9.219], [5.875, 2.553, 12.481], [0.505, 9.265, 9.583], [5.182, 1.82, 7.926], [1.012, 0.975, 12.538], [9.859, 5.688, 13.843], [5.264, 2.643, 14.012], [1.046, 8.33, 8.369], [0.852, 9.945, 12.039], [8.374, 9.722, 25.258], [4.876, 0.658, 26.785], [3.218, 6.748, 20.909], [1.493, 0.255, 21.24], [1.281, 9.476, 23.042], [1.359, 5.445, 21.464], [6.373, 1.548, 20.971], [4.945, 9.512, 23.104], [10.191, 2.77, 22.684], [10.121, 5.59, 24.976], [1.369, 4.471, 25.262], [3.124, 0.334, 24.973], [3.122, 5.581, 24.967], [10.282, 1.363, 21.104], [10.124, 0.339, 24.965], [3.045, 1.676, 17.105], [8.465, 5.389, 21.39], [6.624, 7.057, 26.358], [1.372, 0.656, 26.786], [4.891, 4.228, 23.118], [4.783, 0.296, 21.413], [1.369, 3.098, 26.736], [4.861, 1.69, 22.955], [8.178, 8.497, 19.344], [4.868, 3.1, 26.74], [4.84, 5.463, 21.443], [3.121, 3.056, 24.78], [5.02, 9.832, 16.547], [6.565, 2.869, 22.652], [8.371, 5.91, 26.792], [1.677, 0.446, 19.215], [1.434, 1.666, 22.867], [1.428, 6.952, 22.828], [8.322, 1.712, 22.528], [10.122, 8.313, 24.779], [6.622, 8.311, 24.775], [6.649, 8.16, 22.698], [10.123, 7.06, 26.364], [4.873, 5.908, 26.781], [4.896, 6.965, 22.856], [10.124, 3.063, 24.778], [8.252, 5.537, 19.419], [3.124, 7.055, 26.355], [3.123, 8.307, 24.771], [10.124, 1.806, 26.36], [6.624, 0.338, 24.968], [6.624, 1.804, 26.363], [3.112, 2.831, 22.715], [3.108, 4.252, 21.262], [8.374, 0.656, 26.786], [1.373, 9.721, 25.257], [3.123, 1.804, 26.364], [10.097, 8.171, 22.634], [10.206, 9.361, 17.615], [8.372, 8.352, 26.731], [3.138, 8.085, 22.629], [4.872, 8.349, 26.729], [8.375, 3.098, 26.733], [4.872, 4.467, 25.261], [6.624, 5.586, 24.97], [8.373, 4.473, 25.263], [3.648, 7.296, 16.243], [4.082, 9.552, 13.225], [5.717, 2.806, 18.055], [1.375, 8.35, 26.73], [4.874, 9.721, 25.257], [6.504, 6.913, 20.855], [6.708, 4.658, 18.562], [1.375, 5.909, 26.787], [10.106, 6.722, 21.132], [6.618, 3.059, 24.782], [1.307, 5.624, 19.407], [9.567, 3.109, 15.182], [1.377, 4.185, 23.16], [8.852, 9.503, 11.272], [2.464, 7.641, 14.668], [8.273, 6.902, 22.786], [6.265, 9.328, 20.863], [3.014, 6.344, 18.635], [10.273, 7.823, 19.13], [8.557, 7.267, 15.991], [1.168, 3.63, 16.365], [8.194, 3.756, 17.36], [8.34, 0.766, 20.683], [8.344, 4.129, 23.132], [10.412, 1.178, 13.697], [2.518, 9.951, 15.19], [8.386, 9.412, 22.997], [5.634, 8.005, 18.536], [3.851, 2.579, 18.78], [0.166, 2.72, 17.89], [0.012, 9.166, 20.743], [4.467, 0.502, 19.092], [5.964, 7.999, 16.472], [6.601, 4.297, 21.171], [10.451, 5.238, 16.556], [6.558, 5.808, 17.005], [3.173, 9.473, 21.201], [9.546, 9.012, 15.796], [8.588, 5.13, 15.608], [8.513, 1.171, 17.383], [9.185, 5.886, 12.042], [2.932, 10.161, 17.854], [6.707, 1.042, 16.33], [4.709, 1.163, 14.492], [7.1, 5.496, 13.171], [8.493, 2.523, 19.579], [10.178, 4.203, 21.286]]}, "run_times": ["melt and quench of 2 cells with the learned potential PET-MAD, 64 runs (180 atoms): 2,282 to 5,614 s each on 4 vCPUs (AMD EPYC, Intel Xeon).", "r²SCAN relaxation, 125 runs (180 atoms): 620 to 2,383 s each on 16 vCPUs (AMD EPYC, Intel Xeon).", "HSE06 single point, 4 runs (180 atoms): 995 to 1,113 s each on 16 vCPUs (AMD EPYC)."]}